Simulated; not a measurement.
{"formula": "NaMgSnCl6", "space_group": "P-31c", "property": "band gap", "method": {"name": "HSE06, without phonons or spin–orbit coupling, but for the values that name the coupling", "program": "dft", "known_error": "We have no test on such magnets, and in our tests on 44 magnetic insulators of 3d metals HSE06 missed the measured gap by 0.7 eV on average."}, "notes": ["The least direct gap is taken within one spin.", "HSE06's band edges were sought on its k-mesh, at points where the ground state's bands lie at or near their edges, and where its own levels pointed to a narrower gap. So a place that symmetry doesn't fix is usually taken from those bands, and is only rough.", "That is with the moments along c, and is only an estimate, since a magnet's band edges may be other states in the two methods.", "Coordinates of k are in the reciprocal axes of the conventional cell.", "The remaining notes are on the crystal's structure and ground state.", "r²SCAN+rVV10 can choose the wrong magnetic order, or give one to a crystal that really has none."], "caution": "The crystal's structure or ground state is in some doubt; see the notes after the results.", "structure": {"cell": {"a": 6.53, "c": 12.08}, "sites": [["Na", "2b", 0, 0, 0], ["Mg", "2c", "1/3", "2/3", 0.25], ["Sn", "2d", "2/3", "1/3", 0.25], ["Cl", "12i", 0.0138, 0.3612, 0.1303]], "relaxed_in": "r²SCAN+rVV10", "starting_structure": "a calculated one from the Alexandria database"}, "values": {"band_gap_eV": 0.83, "gap_type": "between opposite spins", "valence_top_at": "near k = (0.36, 0, 0)", "conduction_bottom_at": "Γ", "least_direct_gap_eV": 3.27, "least_direct_gap_at": "Γ", "band_gap_with_spin_orbit_eV": 0.83, "sizes_of_the_largest_moments_within_atomic_spheres_μB": {"Sn": 0.27}}, "ground_state": {"method": "r²SCAN+rVV10", "program": "dft", "energy_above_hull_meV_per_atom": 76, "band_gap_eV": 0.31, "band_gap_with_spin_orbit_eV": 0.31, "magnetic_order": "ferromagnetic", "kind_of_order_is_decided_in_this_method": false}, "notes_on_the_results": {"notes": ["The valence top is in the majority spin, and the conduction bottom in the other.", "Spin–orbit coupling doesn't change the gap in r²SCAN+rVV10 on this structure, and so is taken not to change HSE06's.", "The remaining notes are on the crystal's structure and ground state.", "The magnetic order is undecided, since the lowest states are too close to rank with confidence.", "The gap depends on the order: in r²SCAN+rVV10 and on the same k-points, another state, with opposed spins and no net moment, has a gap that is 0.09 eV wider.", "By the formula's charges, its Sn has a partly filled s shell, so in the real crystal those ions may split into two valences, and have no moments. In our tests the lowest forms of BaBiO₃, SrBiO₃ and BiO₂ had two Bi sites and no moments."]}, "run_times": {"this_property": ["HSE06 single point with band energies (18 atoms, 32 k-points, bands at 3 k-points, spin-polarised): 84 s on 16 vCPUs (Intel Xeon)."]}}